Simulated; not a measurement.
{"formula": "LuHPo", "space_group": "P-6m2", "property": "electric field gradients and quadrupole couplings", "method": {"name": "r²SCAN", "program": "dft", "known_error": "In our tests on 74 crystals, 83 quadrupole couplings of various elements lay typically 10% from the measured ones, and within 25% four times in five, though small ones can be far off."}, "notes": ["The gradients are for atoms at rest. Vzz is the tensor's principal value of largest size. A coupling is the size of eQVzz/h, for the isotope's tabulated quadrupole moment Q (Stone, IAEA, INDC(NDS)-0833, 2021).", "Spin–orbit coupling is left out, which can move the gradients at and beside Lu and Po. In our tests it moved some heavy elements' by next to nothing, and Bi's in Bi₂Se₃ by over half.", "We haven't compared a gradient at Po with measurement, so the known error doesn't cover it.", "Our tests had no ²H.", "The remaining notes are on the crystal's structure and ground state.", "Nearly all the compounds of Po from which the hull is built are copies of like elements' compounds, so a missing competing phase is likelier than usual.", "Without spin–orbit coupling, the gap in r²SCAN of a compound of Pb, Bi or Po can be far wider than the real one, as it is in PbTe and Bi₂Te₃.", "With spin–orbit coupling a gap in r²SCAN is usually too narrow, so it needn't be nearer the real one than the gap without."], "values": {"sites": {"Lu": {"Vzz_1e21_V_per_m2": 4.76, "asymmetry": 0.0, "isotope": "175Lu", "quadrupole_coupling_size_MHz": 402, "highest_NQR_line_MHz": 86.1}, "H": {"Vzz_1e21_V_per_m2": -0.34, "asymmetry": 0.0, "Vzz_axis": "along c", "isotope": "2H", "quadrupole_coupling_size_MHz": 0.023, "highest_NQR_line_MHz": 0.018}, "Po": {"Vzz_1e21_V_per_m2": 22.8, "asymmetry": 0.0}}}, "structure": {"cell": {"a": 3.985, "c": 4.285}, "sites": [["Lu", "1a", 0, 0, 0], ["H", "1c", "1/3", "2/3", 0], ["Po", "1f", "2/3", "1/3", 0.5]], "relaxed_in": "r²SCAN", "starting_structure": "a guess, made by putting other elements into another crystal's structure, with its cell estimated from like compounds, by learned potentials and a fit to DFT's volumes"}, "ground_state": {"method": "r²SCAN", "program": "dft", "energy_above_hull_meV_per_atom": 39, "magnetic_order": "none"}, "run_times": {"this_property": ["r²SCAN single point with electric field gradients (3 atoms, 900 k-points): 16 s on 4 vCPUs (Intel Xeon)."]}}